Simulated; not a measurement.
{"formula": "C12H9Cl2N3O4", "space_group": "P-1", "property": "relaxed structure and formation energy", "method": {"name": "r²SCAN+rVV10", "program": "dft", "known_error": "On molecular and organic crystals with hydrogen in our tests, none with a Hubbard U, it put 14 formation energies 0.1 eV per atom below their measured enthalpies, and made volumes 5% too small, on average. Its competing phases and elements may have used any of our builds. Put on one zero, their energies agreed within 0.13 meV per atom in nine of ten, but about one magnetic run in fifty ended in another state."}, "notes": ["The hull is built from a list of measured and predicted phases of these elements, in the same method. Most of those were relaxed by a learned potential and then loosely by DFT, which in a few left the potential's cell as it was.", "The formation energy leaves out zero-point energy, which matters with so much hydrogen, and in our tests those of compounds rich in N–H bonds lay 0.06 to 0.19 eV per atom below their measured enthalpies.", "The cohesive energy is relative to free atoms, and not to free molecules.", "An organic compound can lie far above the hull and still keep, since its bonds change only over high barriers.", "The groups are judged by their atoms' distances, and leave out bonds to metals.", "A label such as C1 counts that element's sites, in the structure's order.", "The formation energy is relative to graphite, H₂ molecules, O₂ molecules, N₂ molecules and Cl₂ molecules.", "Our list of phases has no other structure of this formula, so none was compared.", "In a crystal of molecules, the gap in r²SCAN+rVV10 was typically 35 to 45% narrower than by G₀W₀ in our tests."], "structure": {"cell": {"a": 6.854, "b": 9.43, "c": 10.658, "alpha": 97.63, "beta": 99.06, "gamma": 110.28}, "sites": [["C", "2i", 0.0072, 0.128, 0.2227], ["C", "2i", 0.0092, 0.2872, 0.273], ["C", "2i", 0.04, 0.3042, 0.5975], ["C", "2i", 0.0552, 0.1728, 0.8994], ["C", "2i", 0.1371, 0.922, 0.1826], ["C", "2i", 0.1733, 0.0714, 0.2455], ["C", "2i", 0.1871, 0.9708, 0.8579], ["C", "2i", 0.2206, 0.1187, 0.9188], ["C", "2i", 0.2508, 0.1627, 0.6047], ["C", "2i", 0.3864, 0.4163, 0.7283], ["C", "2i", 0.3924, 0.1501, 0.3342], ["C", "2i", 0.4198, 0.2837, 0.6917], ["H", "2i", 0.1668, 0.5831, 0.4188], ["H", "2i", 0.1743, 0.5297, 0.7092], ["H", "2i", 0.2588, 0.7716, 0.5131], ["H", "2i", 0.2658, 0.8808, 0.1999], ["H", "2i", 0.2664, 0.0541, 0.5716], ["H", "2i", 0.3149, 0.9285, 0.8725], ["H", "2i", 0.3352, 0.3411, 0.3688], ["H", "2i", 0.4303, 0.7267, 0.2731], ["H", "2i", 0.5031, 0.5179, 0.7948], ["O", "2i", 0.157, 0.6894, 0.7619], ["O", "2i", 0.1775, 0.3911, 0.346], ["O", "2i", 0.4589, 0.296, 0.3864], ["O", "2i", 0.4952, 0.9245, 0.6434], ["N", "2i", 0.0659, 0.1716, 0.5584], ["N", "2i", 0.1438, 0.6831, 0.4454], ["N", "2i", 0.1985, 0.4257, 0.681], ["Cl", "2i", 0.0873, 0.3557, 0.9741], ["Cl", "2i", 0.4661, 0.2308, 0.017]], "relaxed_in": "r²SCAN+rVV10", "before_relaxation": {"source": "a measured one from the Crystallography Open Database", "space_group": "P-1", "cell": {"a": 6.974, "b": 9.441, "c": 10.89, "alpha": 97.42, "beta": 100.53, "gamma": 109.47}, "sites": [["C", "2i", 0.0092, 0.127, 0.221], ["C", "2i", 0.0111, 0.2867, 0.2717], ["C", "2i", 0.0384, 0.3065, 0.5989], ["C", "2i", 0.0539, 0.1725, 0.8988], ["C", "2i", 0.1366, 0.9206, 0.1829], ["C", "2i", 0.1727, 0.0699, 0.2447], ["C", "2i", 0.183, 0.97, 0.8595], ["C", "2i", 0.2158, 0.1176, 0.919], ["C", "2i", 0.2454, 0.1639, 0.6057], ["C", "2i", 0.3821, 0.4154, 0.7285], ["C", "2i", 0.3912, 0.1478, 0.3337], ["C", "2i", 0.4133, 0.2832, 0.6919], ["H", "2i", 0.163, 0.59, 0.423], ["H", "2i", 0.18, 0.512, 0.709], ["H", "2i", 0.239, 0.756, 0.499], ["H", "2i", 0.2441, 0.8827, 0.1972], ["H", "2i", 0.2642, 0.0728, 0.5794], ["H", "2i", 0.2927, 0.9343, 0.8736], ["H", "2i", 0.335, 0.331, 0.37], ["H", "2i", 0.4599, 0.7276, 0.2774], ["H", "2i", 0.4886, 0.4979, 0.7855], ["O", "2i", 0.1521, 0.6895, 0.7629], ["O", "2i", 0.1773, 0.3886, 0.3443], ["O", "2i", 0.4563, 0.2924, 0.3857], ["O", "2i", 0.4983, 0.9271, 0.6453], ["N", "2i", 0.0629, 0.1731, 0.5597], ["N", "2i", 0.1428, 0.6801, 0.4439], ["N", "2i", 0.1949, 0.4261, 0.6814], ["Cl", "2i", 0.0865, 0.3553, 0.9723], ["Cl", "2i", 0.4591, 0.2287, 0.0177]]}}, "values": {"formation_energy_eV_per_atom": -0.34, "energy_above_hull_meV_per_atom": 245, "cohesive_energy_eV_per_atom": 5.07, "band_gap_eV": 3.19, "gap_is_direct": false, "least_direct_gap_eV": 3.2, "density_g_per_cm3": 1.75, "volume_Å3_per_atom": 10.42, "magnetic_order": "none", "covalent_groups_of_non_metals_per_formula_unit": {"C8H3Cl2O4": 1, "C4H6N3": 1}, "dimensions_of_bonding": 0, "is_polar": false, "nearest_neighbours_Å": {"H–N": 1.02, "C–H": 1.08, "H–O": 1.08, "C–O": 1.23, "C–N": 1.32, "C–C": 1.37, "C–Cl": 1.72}, "neighbours": {"C1 and C6": "3 C at 1.40 to 1.52 Å", "C2 and C11": "2 O at 1.23 to 1.30 Å (121 to 123° apart) and 1 C at 1.51 to 1.52 Å", "C3": "3 N (1 at 1.32, 1 at 1.34 and 1 at 1.36 Å)", "C4 and C8": "2 C at 1.38 to 1.39 Å (119° apart) and 1 Cl at 1.72 Å", "C5, C7 and C12": "1 H at 1.08 Å and 2 C at 1.37 to 1.40 Å (C–C–C 117 to 123°)", "C9 and C10": "1 H at 1.08 Å, 1 N at 1.32 to 1.34 Å and 1 C at 1.37 to 1.40 Å (N–C–C 120 to 124°)", "H1 and H3": "1 N at 1.02 Å, facing 1 O at 1.90 to 1.94 Å (N–H···O 171 to 174°)", "H2": "1 N at 1.06 Å, facing 1 O at 1.59 Å (N–H···O 175°)", "H4, H5, H6, H8 and H9": "1 C at 1.08 Å", "H7": "2 O at 1.08 and 1.32 Å (178° apart)", "O1 and O4": "1 C at 1.23 to 1.24 Å", "O2": "1 C at 1.28 Å and 1 H at 1.32 Å", "O3": "1 H at 1.08 Å and 1 C at 1.30 Å", "N1": "2 C at 1.32 and 1.34 Å (118° apart)", "N2": "2 H at 1.02 Å (120° apart) and 1 C at 1.32 Å", "N3": "1 H at 1.06 Å and 2 C at 1.34 and 1.36 Å (C–N–C 121°)", "Cl1 and Cl2": "1 C at 1.72 Å"}, "lowest_mixture_of_other_formulas": [{"formula": "NH4Cl", "space_group": "P-43m", "share_of_atoms": 0.4, "formation_energy_eV_per_atom": -0.706, "structure_is_from": "the Materials Project"}, {"formula": "C", "share_of_atoms": 0.317}, {"formula": "CO2", "space_group": "Pa-3", "share_of_atoms": 0.15, "formation_energy_eV_per_atom": -1.384, "structure_is_from": "the Materials Project"}, {"formula": "C3H3O3N3", "space_group": "C2/c", "share_of_atoms": 0.133, "formation_energy_eV_per_atom": -0.711, "structure_is_from": "the Materials Project"}], "energy_above_that_mixture_meV_per_atom": 245}, "measured": ["Measured at 180 K: a = 6.974 Å, b = 9.441 Å, c = 10.890 Å, α = 97.42°, β = 100.53° and γ = 109.47° (Smith et al., Acta Crystallographica C, 2009; COD 2017005). The relaxed volume is 3.9% smaller. In the measured cell, the relaxed fractional coordinates put every atom but H within 0.05 Å of its measured place, and every H within 0.20 Å. A measured place of H is often rough, above all where it was found with X-rays, which hardly see H and put it too near the atom that it is bonded to."], "notes_on_the_results": {"notes": ["DFT reaches this structure both by itself and after a learned potential has taken the relaxation's first steps. No distortion of lower symmetry was looked for, except any that an order of spins or orbitals brings, so the crystal may be unstable against one.", "The strongest bonds, judged by their lengths, form separate C₈H₃O₄Cl₂ and C₄H₆N₃ groups, and the shortest contact between those is H–O at 1.59 Å. Between atoms other than H it is O–N at 2.65 Å.", "No moments survive from a start with parallel spins.", "The band gap is indirect, from the zone-boundary point k = (0, 0.5, 0) to the zone-boundary point k = (0, 0.5, −0.5). The least direct gap lies at the zone-boundary point k = (0, 0.5, −0.5). Here k is in the reciprocal axes of the conventional cell."]}, "run_times": {"relaxation_and_ground_state": ["The learned potential PET-MAD, first guess at the structure, which DFT may not use (60 atoms): 39 s on 4 vCPUs (AMD EPYC).", "r²SCAN+rVV10 single point, 2 runs (60 atoms, 18 k-points, spin-polarised): 13 to 18 s each on 16 vCPUs.", "r²SCAN+rVV10 relaxation, 4 runs (60 atoms): from 7 s (18 k-points, 2 steps) to 37 s (18 k-points, 16 steps) on 16 vCPUs (AMD EPYC), summing to 77 s.", "r²SCAN+rVV10 single point with band energies, 2 runs (60 atoms, 18 k-points): 20 s (bands at 21 k-points) and 38 s (bands at 77 k-points) on 16 vCPUs (Intel Xeon).", "Together these used 47 vCPU-minutes."]}}